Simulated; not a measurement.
{"material": "Fe(110) on BaO-ended BaSnO₃(001) (cubic perovskite structure)", "family": "metal films on oxides and halides", "design": {"metal": "Fe(110)", "substrate": "BaSnO3(001):BaO"}, "interface": "Fe(110) on BaO-ended BaSnO₃(001) (cubic perovskite structure)", "metal_structure": "bcc", "model": "A clean film on a clean face, at 0 K. It is strained to a common cell with at least six of its atoms to a layer, and never to a smaller one or a multiple of that, even where the two lattices match, so it usually meets the face at many different sites. The work of adhesion is the work to part them, or twice the metal's surface energy if that is less. The contact angle follows from it by the Young–Dupré equation.", "method": "r²SCAN+rVV10 with PAW at 450 eV, in the DFT code. The learned potential PET-MAD searched for the face's reconstruction and the film's placing, and DFT relaxed the lowest that it found, with the ceramic's lower half held and the film's outer layers rigid. There is no dipole correction. Each material's crystal and surface energy, and an insulator's band edges, were calculated once beforehand, and aren't among this design's timed runs.", "check_against_measurements": {"summary": "The work of adhesion was compared with published wetting, mostly read at second hand (Harding 1970, Ogino 1973, Li 1992, Gladkikh 2015, and others). Nearly all is of liquid drops, whose works were divided by 0.78, the median ratio of the liquids' measured tensions to the calculated surface energies. On 46 pairs, changes were 0.73 J/m² off, against 0.84 for predicting none, but changes of substrate alone were no better than predicting none, and Fe, Co and Ni on silica came out about 1 J/m² too low. So the least change is supported only for a change of metal. A single contact angle, fitted to all pairs, does better, at 0.60. Pairs that reacted in the laboratory were left out, though some are allowed here, such as Ti on MgO. The angle was not scored, and the height and the barrier are unchecked. Three pairs that were found later, on Y₂O₃ and BaTiO₃, were missed by 0.4 to 0.6 J/m², and leave those figures nearly as they are. Only 16 of the listed crystals were compared, so the rest are unchecked, as are films of Sb, Bi and compounds.", "properties": {"work of adhesion": {"bar": "missed, with an error in a change of 0.73 J/m² where at most 0.45 was allowed, and 73% of signs right where 80% were needed", "least_change_taken_as_resolved": "0.8 J/m²"}}, "failed": {"a work of adhesion's change between two substrates": "an error in a change of 0.68 J/m², against a bar of 0.45 and 0.60 for predicting no change"}}, "warnings": ["A barrier below about 1 eV may be no barrier at all, since r²SCAN's Fermi level stops near its own conduction edge, which lies up to 0.8 eV below HSE06's.", "PET-MAD has no spin and distorts iron films, so this placing is little better than random. A defect left in the film can lower the work by about 0.25 J/m².", "The pair was screened for reactions by a potential with no spin, which can miss this metal's."], "caution": "Some of these results are doubtful; see the notes after them.", "work_of_adhesion_J_per_m2": 0.99, "work_to_part_J_per_m2": 0.99, "work_to_part_before_sides_relax_J_per_m2": 1.94, "work_to_part_by_PET_MAD_J_per_m2": 0.99, "contact_angle_degrees": 131, "metal_surface_energy_J_per_m2": 2.84, "ceramic_surface_energy_mean_of_both_faces_J_per_m2": 1.4, "first_layer_above_highest_ceramic_atom_angstrom": 2.45, "first_layer_to_nearest_ceramic_atom": {"Fe–Ba": {"least_angstrom": 3.09, "mean_angstrom": 3.32}, "Fe–O": {"least_angstrom": 1.91, "mean_angstrom": 2.98}, "Fe–Sn": {"least_angstrom": 4.03, "mean_angstrom": 4.94}}, "in_the_top_angstrom_of_a_cell_of_the_bare_face": "1 O and 1 Ba", "area_angstrom2": 101.8, "film_principal_strains": [-0.0025, -0.0164], "angle_as_laid_between_film_shortest_in_plane_bond_and_face_shortest_repeat_degrees": 21.8, "k_mesh": [3, 3, 1], "electron_barrier_with_HSE06_edges_eV": -0.75, "ceramic_HSE06_gap_on_its_mesh_eV": 2.64, "barrier_range_over_the_middle_atoms_eV": 0.75, "barrier_definition": "The bulk's HSE06 conduction edge, lined up on the electrostatic potential at the slab's middle atoms, less the slab's r²SCAN+rVV10 Fermi level. The range is the span of those atoms' line-ups. That span is between single sites of a thin, relaxed slab, and isn't the mean's error. In 173 test designs the innermost atoms alone moved the mean by at most about 0.25 eV.", "bulk_HSE06_and_r2SCAN_edges_seconds_on_16_CPUs": 5, "structure_relaxed_by_PET_MAD": {"cell_angstrom": [[4.118, 8.237, 0.0], [-8.237, 8.237, 0.0], [0.0, 0.0, 25.568]], "elements": ["Ba", "Ba", "Ba", "Ba", "Ba", "Ba", "O", "O", "O", "O", "O", "O", "Sn", "Sn", "Sn", "Sn", "Sn", "Sn", "O", "O", "O", "O", "O", "O", "O", "O", "O", "O", "O", "O", "Ba", "Ba", "Ba", "Ba", "Ba", "Ba", "O", "O", "O", "O", "O", "O", "Sn", "Sn", "Sn", "Sn", "Sn", "Sn", "O", "O", "O", "O", "O", "O", "O", "O", "O", "O", "O", "O", "Fe", "Fe", "Fe", "Fe", "Fe", "Fe", "Fe", "Fe", "Fe", "Fe", "Fe", "Fe", "Fe", "Fe", "Fe", "Fe", "Fe", "Fe", "Fe", "Fe", "Fe", "Fe", "Fe", "Fe", "Fe", "Fe", "Fe", "Fe", "Fe", "Fe", "Fe", "Fe", "Fe", "Fe", "Fe", "Fe", "Fe", "Fe", "Fe", "Fe", "Fe", "Fe", "Fe", "Fe", "Fe", "Fe", "Fe", "Fe", "Fe", "Fe", "Fe", "Fe", "Fe", "Fe", "Fe", "Fe", "Fe", "Fe", "Fe", "Fe", "Fe", "Fe", "Fe", "Fe", "Fe", "Fe", "Fe", "Fe", "Fe", "Fe", "Fe", "Fe"], "positions_angstrom": [[-4.118, 4.159, 11.574], [-4.154, 8.266, 11.746], [-4.098, 12.317, 11.603], [-0.029, -0.051, 11.568], [-0.014, 4.142, 11.56], [0.063, 8.231, 11.568], [2.102, 10.312, 11.702], [-2.118, 6.242, 11.718], [-2.102, 10.261, 11.778], [-2.069, 14.412, 11.78], [-6.072, 10.391, 12.058], [2.057, 6.078, 11.791], [-2.052, 2.069, 9.572], [-2.071, 6.202, 9.572], [-2.055, 10.287, 9.586], [-6.176, 6.18, 9.594], [-6.169, 10.292, 9.581], [2.062, 6.159, 9.592], [0.007, 10.298, 9.681], [-4.13, 6.205, 9.676], [-4.124, 10.276, 9.729], [-4.116, 14.393, 9.676], [0.021, 2.055, 9.694], [0.002, 6.179, 9.675], [-2.058, 4.135, 9.658], [-2.056, 8.248, 9.672], [-2.059, 12.348, 9.688], [-6.174, 8.25, 9.746], [2.069, 4.096, 9.681], [2.074, 8.228, 9.674], [-4.118, 4.118, 7.528], [-4.118, 8.237, 7.528], [-4.118, 12.355, 7.528], [0.0, 0.0, 7.528], [-0.0, 4.118, 7.528], [-0.0, 8.237, 7.528], [-2.059, 2.059, 7.528], [-2.059, 6.178, 7.528], [-2.059, 10.296, 7.528], [-6.178, 6.178, 7.528], [-6.178, 10.296, 7.528], [2.059, 6.178, 7.528], [-2.059, 2.059, 5.517], [-2.059, 6.177, 5.517], [-2.059, 10.295, 5.517], [-6.177, 6.177, 5.517], [-6.177, 10.295, 5.517], [2.059, 6.177, 5.517], [0.0, 10.296, 5.5], [-4.118, 6.177, 5.5], [-4.118, 10.296, 5.5], [-4.118, 14.414, 5.5], [0.0, 2.059, 5.5], [0.0, 6.177, 5.5], [-2.059, 4.118, 5.5], [-2.059, 8.236, 5.5], [-2.059, 12.354, 5.5], [-6.177, 8.236, 5.5], [-6.177, 12.354, 5.5], [2.06, 8.236, 5.5], [-4.723, 15.477, 14.604], [-6.057, 18.684, 13.486], [-8.004, 18.959, 14.376], [-3.919, 20.157, 14.601], [-6.36, 20.782, 14.502], [-8.36, 22.128, 14.6], [-10.364, 22.685, 13.617], [-2.062, 22.384, 13.661], [-4.189, 22.695, 14.382], [-6.237, 22.818, 13.51], [-10.572, 24.677, 14.422], [-4.367, 17.784, 14.362], [-2.849, 24.775, 14.605], [-5.631, 24.752, 14.399], [-5.882, 26.707, 13.539], [-10.53, 26.894, 13.873], [-10.093, 20.341, 14.566], [-8.08, 29.699, 14.394], [-4.227, 13.973, 16.337], [-5.195, 17.028, 16.274], [-7.329, 18.044, 16.292], [-3.273, 18.611, 16.224], [-5.534, 19.463, 16.163], [-7.936, 20.472, 16.19], [-10.169, 21.847, 16.209], [-1.883, 20.627, 15.847], [-4.183, 21.628, 16.31], [-6.476, 22.684, 16.101], [-8.732, 23.779, 16.094], [-11.176, 24.211, 16.35], [-2.329, 23.083, 16.114], [-4.547, 24.084, 16.244], [-6.951, 25.088, 16.196], [-9.28, 26.128, 16.112], [-5.508, 26.904, 16.169], [-7.75, 28.016, 16.134], [-5.238, 15.421, 18.05], [-5.925, 18.167, 18.05], [-8.213, 19.082, 18.05], [-4.323, 19.997, 18.05], [-6.611, 20.912, 18.05], [-8.899, 21.828, 18.05], [-11.187, 22.743, 18.05], [-2.722, 21.828, 18.05], [-5.01, 22.743, 18.05], [-7.298, 23.658, 18.05], [-9.586, 24.573, 18.05], [-3.637, 17.252, 18.05], [-3.408, 24.573, 18.05], [-5.696, 25.488, 18.05], [-7.984, 26.404, 18.05], [-10.272, 27.319, 18.05], [-10.501, 19.997, 18.05], [-8.67, 29.149, 18.05], [-4.895, 14.049, 20.068], [-5.582, 16.794, 20.068], [-7.87, 17.709, 20.068], [-3.98, 18.624, 20.068], [-6.268, 19.54, 20.068], [-8.556, 20.455, 20.068], [-10.844, 21.37, 20.068], [-2.378, 20.455, 20.068], [-4.666, 21.37, 20.068], [-6.954, 22.285, 20.068], [-9.242, 23.2, 20.068], [-11.53, 24.116, 20.068], [-3.065, 23.2, 20.068], [-5.353, 24.116, 20.068], [-7.641, 25.031, 20.068], [-9.929, 25.946, 20.068], [-6.039, 26.861, 20.068], [-8.327, 27.776, 20.068]]}, "structure_relaxed_by_DFT": {"cell_angstrom": [[4.118, 8.237, 0.0], [-8.237, 8.237, 0.0], [0.0, 0.0, 25.568]], "elements": ["Ba", "Ba", "Ba", "Ba", "Ba", "Ba", "O", "O", "O", "O", "O", "O", "Sn", "Sn", "Sn", "Sn", "Sn", "Sn", "O", "O", "O", "O", "O", "O", "O", "O", "O", "O", "O", "O", "Ba", "Ba", "Ba", "Ba", "Ba", "Ba", "O", "O", "O", "O", "O", "O", "Sn", "Sn", "Sn", "Sn", "Sn", "Sn", "O", "O", "O", "O", "O", "O", "O", "O", "O", "O", "O", "O", "Fe", "Fe", "Fe", "Fe", "Fe", "Fe", "Fe", "Fe", "Fe", "Fe", "Fe", "Fe", "Fe", "Fe", "Fe", "Fe", "Fe", "Fe", "Fe", "Fe", "Fe", "Fe", "Fe", "Fe", "Fe", "Fe", "Fe", "Fe", "Fe", "Fe", "Fe", "Fe", "Fe", "Fe", "Fe", "Fe", "Fe", "Fe", "Fe", "Fe", "Fe", "Fe", "Fe", "Fe", "Fe", "Fe", "Fe", "Fe", "Fe", "Fe", "Fe", "Fe", "Fe", "Fe", "Fe", "Fe", "Fe", "Fe", "Fe", "Fe", "Fe", "Fe", "Fe", "Fe", "Fe", "Fe", "Fe", "Fe", "Fe", "Fe", "Fe", "Fe"], "positions_angstrom": [[-4.107, 4.121, 11.576], [-4.21, 8.209, 11.429], [-4.064, 12.371, 11.45], [0.023, -0.031, 11.503], [0.017, 4.125, 11.507], [0.016, 8.256, 11.566], [2.232, 10.276, 11.776], [-2.13, 6.341, 11.759], [-2.312, 10.192, 11.806], [-2.096, 14.399, 11.743], [-6.028, 10.375, 11.741], [2.064, 6.092, 11.715], [-2.04, 2.059, 9.615], [-2.064, 6.194, 9.601], [-2.075, 10.276, 9.613], [-6.183, 6.164, 9.58], [-6.166, 10.314, 9.584], [2.052, 6.174, 9.582], [0.001, 10.3, 9.75], [-4.128, 6.15, 9.629], [-4.123, 10.296, 9.55], [-4.12, 14.418, 9.611], [0.021, 2.056, 9.641], [-0.009, 6.189, 9.667], [-2.06, 4.128, 9.695], [-2.057, 8.239, 9.603], [-2.034, 12.336, 9.658], [-6.198, 8.237, 9.627], [2.05, 4.126, 9.597], [2.057, 8.234, 9.667], [-4.118, 4.118, 7.528], [-4.118, 8.237, 7.528], [-4.118, 12.355, 7.528], [0.0, 0.0, 7.528], [0.0, 4.118, 7.528], [0.0, 8.237, 7.528], [-2.059, 2.059, 7.528], [-2.059, 6.178, 7.528], [-2.059, 10.296, 7.528], [-6.178, 6.178, 7.528], [-6.178, 10.296, 7.528], [2.059, 6.178, 7.528], [-2.059, 2.059, 5.517], [-2.059, 6.177, 5.517], [-2.059, 10.295, 5.517], [-6.177, 6.177, 5.517], [-6.177, 10.295, 5.517], [2.059, 6.177, 5.517], [0.0, 10.296, 5.5], [-4.118, 6.177, 5.5], [-4.118, 10.296, 5.5], [-4.118, 14.414, 5.5], [0.0, 2.059, 5.5], [0.0, 6.177, 5.5], [-2.059, 4.118, 5.5], [-2.059, 8.236, 5.5], [-2.059, 12.354, 5.5], [-6.177, 8.236, 5.5], [-6.177, 12.354, 5.5], [2.06, 8.236, 5.5], [-4.388, 15.289, 14.563], [-5.578, 18.506, 13.674], [-7.691, 19.124, 14.578], [-3.459, 20.145, 14.575], [-5.902, 20.901, 14.495], [-8.22, 21.877, 14.593], [-10.43, 22.604, 13.7], [-2.042, 22.212, 13.587], [-4.214, 22.766, 14.6], [-6.428, 23.245, 13.646], [-8.924, 24.551, 14.519], [-3.262, 17.433, 14.532], [-2.531, 24.669, 14.575], [-4.983, 25.304, 14.573], [-7.023, 26.428, 13.728], [-9.73, 27.03, 13.644], [-9.93, 20.116, 14.549], [-8.234, 29.118, 14.523], [-4.197, 14.036, 16.508], [-4.913, 16.826, 16.442], [-7.205, 17.719, 16.504], [-3.292, 18.657, 16.513], [-5.578, 19.486, 16.38], [-7.878, 20.476, 16.524], [-10.184, 21.442, 16.451], [-1.685, 20.46, 16.344], [-4.033, 21.357, 16.53], [-6.288, 22.342, 16.398], [-8.572, 23.246, 16.491], [-10.845, 24.128, 16.383], [-2.346, 23.123, 16.412], [-4.638, 24.109, 16.533], [-6.976, 25.049, 16.268], [-9.274, 26.021, 16.362], [-5.375, 26.865, 16.454], [-7.617, 27.751, 16.406], [-4.556, 15.433, 18.492], [-5.243, 18.178, 18.492], [-7.531, 19.093, 18.492], [-3.641, 20.008, 18.492], [-5.929, 20.924, 18.492], [-8.217, 21.839, 18.492], [-10.505, 22.754, 18.492], [-2.04, 21.839, 18.492], [-4.328, 22.754, 18.492], [-6.616, 23.669, 18.492], [-8.904, 24.584, 18.492], [-2.955, 17.263, 18.492], [-2.726, 24.584, 18.492], [-5.014, 25.5, 18.492], [-7.302, 26.415, 18.492], [-9.59, 27.33, 18.492], [-9.819, 20.008, 18.492], [-7.988, 29.16, 18.492], [-4.213, 14.06, 20.511], [-4.9, 16.805, 20.511], [-7.188, 17.72, 20.511], [-3.298, 18.636, 20.511], [-5.586, 19.551, 20.511], [-7.874, 20.466, 20.511], [-10.162, 21.381, 20.511], [-1.696, 20.466, 20.511], [-3.984, 21.381, 20.511], [-6.272, 22.296, 20.511], [-8.56, 23.212, 20.511], [-10.848, 24.127, 20.511], [-2.383, 23.212, 20.511], [-4.671, 24.127, 20.511], [-6.959, 25.042, 20.511], [-9.247, 25.957, 20.511], [-5.357, 26.872, 20.511], [-7.645, 27.788, 20.511]]}, "notes_on_the_results": {"known_limit": "The size of a negative barrier is unsure. Such a value says only that this method finds no barrier, with r²SCAN+rVV10's Fermi level above even HSE06's bulk conduction edge. On this face the value doesn't converge with the slab's thickness, as the ceramic's edge slopes right through the slab, perhaps because the film charges its tin-ended far face. "}, "run_times": ["search of a film's placings with PET-MAD (132 atoms): 314 s on 16 vCPUs (AMD EPYC).", "r²SCAN+rVV10 relaxation of a slab (132 atoms): 2,208 s on 60 vCPUs (AMD EPYC).", "r²SCAN+rVV10 relaxation of a slab, 5 runs (60 to 72 atoms): 51 to 1,898 s each on 16 vCPUs (AMD EPYC, Intel Xeon).", "r²SCAN+rVV10 levels of a slab (132 atoms): 151 s on 60 vCPUs (AMD EPYC)."]}